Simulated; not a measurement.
{"formula": "Li4AlNbO6", "space_group": "C2", "property": "effective masses", "method": {"name": "r²SCAN without spin–orbit coupling or phonons, as the bare bands' conductivity masses, averaged over each edge's carriers at 300 K", "program": "The DFT code and BoltzTraP2 26.3.1"}, "notes": ["A carrier's mass is the harmonic mean over directions.", "The distance to the next band is the least at one k-point, among the states within 0.1 eV of the edge.", "Coordinates of k are in the reciprocal axes of the conventional cell.", "The remaining notes are on the crystal's structure and ground state.", "In a wide-gap oxide of Ti, V, Nb, Ta, Mo or W, the gap in r²SCAN is typically 0 to 15% below the measured edge of absorption, by our tests."], "caution": "Some of these results are doubtful; see the notes after them.", "values": {"electron_mass_mₑ": 3.3, "electron_masses_by_direction_mₑ": {"at 14° from a": 2.3, "along b": 2.5, "at 14° from the normal to the ab plane": 11}, "electron_density_of_states_mass_mₑ": 4.8, "effective_density_of_conduction_states_at_300_K_per_cm3": 2.6e+20, "conduction_bottom_at": "zone-boundary point k = (0, 0, 0.5)", "distance_to_the_next_conduction_band_eV": 0.28, "hole_mass_mₑ": 2.3, "hole_masses_by_direction_mₑ": {"at 9° from the normal to the ab plane": 1.3, "at 9° from a": 3.1, "along b": 5.5}, "hole_density_of_states_mass_mₑ": 6.9, "effective_density_of_valence_states_at_300_K_per_cm3": 4.5e+20, "valence_top_at": "near k = (0.26, 0.2, −0.07)", "distance_to_the_next_valence_band_eV": 0.02}, "structure": {"cell": {"a": 5.05, "b": 8.753, "c": 5.076, "beta": 109.28}, "sites": [["Li", "2a", 0, 0, 0], ["Li", "2a", 0, 0.3185, 0], ["Li", "2a", 0, 0.6783, 0], ["Li", "2b", 0, 0.1619, 0.5], ["Al", "2b", 0, 0.8299, 0.5], ["Nb", "2b", 0, 0.4956, 0.5], ["O", "4c", 0.2176, 0.6676, 0.7291], ["O", "4c", 0.2386, 0.839, 0.2745], ["O", "4c", 0.2466, 0.9808, 0.7255]], "relaxed_in": "r²SCAN", "starting_structure": "a calculated one from the Open Quantum Materials Database"}, "ground_state": {"method": "r²SCAN", "program": "dft", "energy_above_hull_meV_per_atom": 33, "magnetic_order": "none"}, "notes_on_the_results": {"on_the_method": {"known_error": "We have no test on bands as narrow as its electrons', whose masses depend strongly on the functional, and whose real carriers often hop as small polarons, while in our tests the holes' masses of nine semiconductors were 13% off HSE06's."}}, "run_times": {"this_property": ["r²SCAN single point with band energies, 2 runs (12 atoms, 100 k-points): 11 s (bands at 1 k-point) and 22 s (bands at 150 k-points) on 4 vCPUs (Intel Xeon).", "r²SCAN single point with band energies, 4 runs (12 atoms, 100 k-points): from 8 s (bands at 258 k-points) to 29 s (bands at 320 k-points) on 16 vCPUs, summing to 65 s.", "BoltzTraP2, band interpolation and Boltzmann transport (12 atoms, 6 bands, 651 irreducible k-points): 15 s on 4 vCPUs (Intel Xeon).", "Together these used 21 vCPU-minutes."]}}